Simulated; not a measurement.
{"formula": "Sr2ZnS3", "space_group": "Pnma", "property": "point defect", "of": {"defect": "Fe on Zn's site"}, "method": {"name": "r²SCAN supercell at one k-point, searched from several starting structures in PBEsol, corrected for its size, and set against HSE06's band edges", "program": "VASP 6.6.1, with our DFT code for the band edges and the permittivity, and pydefect 0.10.1 for the correction", "known_error": "Twenty-nine levels of Ti to Cu, nearly all in tetrahedral semiconductors, were 0.2 eV from measured ones on average, but both in gaps of over 3.5 eV were 0.8 too high; formation energies were 0.5 eV off for Schottky and Frenkel pairs, nearly all in halides, and a like calculation of neutral oxygen vacancies was 0.8 eV off."}, "notes": ["Charges from +2 to −2 were calculated, in a supercell of 96 atoms whose images lie 11.8 Å apart. There, at one mean-value k-point, away from Γ, VASP relaxed 25 defect structures with PBEsol, and then, with r²SCAN, the best at each charge that the defect held. A relaxation stops, often at its first step in the second functional, once it is predicted to gain under 4 meV more in the first or 8 meV in the second, and that gain is counted. One that runs out of steps may have up to 50 meV left. The size correction (after Kumagai and Oba) uses a static permittivity of 11.5 to 12.2 by axis.", "Where Fe has a partly filled d or f shell, its levels are less sure, since r²SCAN misplaces such a shell.", "An electron that might trap itself beside it wasn't sought. Only the nearest neighbours are listed, so longer bonds may be left out. HSE06 often makes so wide a gap too narrow, by a few tenths of an eV or, in the widest, by over 2 eV, so levels may lie further from one edge or both than is given, and one just inside the true gap may be missed. The edges' error also passes into the formation energies of charged states, and of those with a shallow or localised carrier.", "The remaining notes are on the crystal's structure and ground state.", "The gap in r²SCAN is typically 20 to 30% too narrow, by our tests."], "caution": "Some of these results are doubtful; see the notes after them.", "values": {"host_band_gap_eV": 3.38, "stable_charges": [1, 0, -1], "transition_levels": [{"charges": "+1/0", "above_valence_band_eV": 1.46, "below_conduction_band_eV": 1.92}, {"charges": "0/-1", "above_valence_band_eV": 2.77, "below_conduction_band_eV": 0.6}], "formation_energy_with_fermi_level_at_valence_band_top_eV": {"+1": -1.45, "0": 0.01, "-1": 2.79}, "formation_energy_with_fermi_level_in_mid_gap_eV": 0.01, "growth_for_these_energies": {"favours_the_defect": "most", "chemical_potentials_from_elements_at_0_K_eV": {"Fe": -0.39, "Zn": -1.25}, "in_equilibrium_with": ["the phases into which the crystal would decompose, in its place", "solid ZnS from the Materials Project", "solid FeS from the Materials Project"]}, "unpaired_electrons": {"+1": 5, "0": 4, "-1": 3}, "capture_of_a_carrier": {"charge_before": 1, "captures": "electron", "zero_phonon_line_eV": 1.92, "relaxation_energy_eV": 0.46, "mean_phonon_energy_meV": 32, "huang_rhys_factor": 14.4, "classical_barrier_to_nonradiative_capture_eV": 1.15, "emission_peak_if_radiative_eV": 1.46, "emission_width_at_300_K_eV": 0.39}}, "structure": {"cell": {"a": 8.481, "b": 4.072, "c": 16.438}, "sites": [["Sr", "4c", 0.0804, 0.25, 0.2149], ["Sr", "4c", 0.2424, 0.25, 0.9579], ["Zn", "4c", 0.128, 0.25, 0.6338], ["S", "4c", 0.0061, 0.25, 0.4006], ["S", "4c", 0.1812, 0.25, 0.7737], ["S", "4c", 0.3737, 0.25, 0.5719]], "relaxed_in": "r²SCAN", "starting_structure": "a calculated one from the Materials Project"}, "ground_state": {"method": "r²SCAN", "program": "our DFT code", "energy_above_hull_meV_per_atom": 36, "magnetic_order": "none"}, "notes_on_the_results": {"notes": ["Aligned by the mean electrostatic potential, HSE06's valence-band top lies 0.43 eV below r²SCAN's, and its conduction-band bottom 0.16 eV above r²SCAN's, whose gap is 2.79 eV with the supercell's settings. Unless it is said below, a deep level stays put while those edges move, so its depth changes by that edge's shift.", "At a charge of 0, with four unpaired electrons and 92% of the atoms' spin on one Fe, it has 4 S at 2.31 to 2.40 Å, where Zn had 4 S at 2.32 to 2.40 Å. At a charge of −1, with three unpaired electrons and 97% of the atoms' spin on one Fe, it has 4 S at 2.37 to 2.42 Å, where Zn had 4 S at 2.32 to 2.40 Å. At a charge of +1, with five unpaired electrons and 84% of the atoms' spin on one Fe, it has 4 S at 2.25 to 2.32 Å, where Zn had 4 S at 2.32 to 2.40 Å.", "These energies put the crystal 36 meV per atom above its competing phases of other formulas, so it is taken as level with them, which narrows the chemical potentials' range or fixes them.", "At a charge of +1 the defect can capture an electron from the conduction-band bottom, which frees 1.92 eV. The atoms then move, by 2.3 amu^½ Å in mass-weighted distance, and give 0.46 eV to phonons, so the emission peaks at 1.46 eV. Of that relaxation, 0.17 eV is the correction for the cell's size, mostly for the ions' polarisation beyond it. The motion and its forces are only those within the cell. By the forces that set off that motion, the phonons' mean energy is 32 meV, and so the Huang–Rhys factor is 14. That makes the band 0.29 eV wide at half its height in the cold, and 0.39 eV at 300 K. The two states' parabolas cross 1.1 eV up, which is the classical barrier to capture without light. Any error in HSE06's gap passes into these energies. Stiff modes rule the phonons' mean energy, so the Huang–Rhys factor is a lower bound. This isn't the light of a transition within Fe's own d or f shells, which wasn't calculated. In our tests in GaN, this method's emission peaks were 0.15 to 0.9 eV too low.", "With the Fermi level at the valence-band top, the formation energy is 8.40 eV at a charge of −2. By these runs that charge is never stable, and in a larger cell the defect may not keep it.", "With the Fermi level less than 1.45 eV above the valence-band top, or less than 0.59 eV below the conduction-band bottom, its energy is below zero, so it would form until it had pushed the Fermi level back."]}, "run_times": {"this_property": ["Our DFT code, r²SCAN single point (24 atoms, 16 k-points): 11 s on 4 vCPUs (AMD EPYC 9R45).", "Our DFT code, HSE06 single point (24 atoms, 24 k-points): 1.8 min on 32 vCPUs (AMD EPYC).", "Our DFT code, r²SCAN single point with band energies (24 atoms, 32 k-points, bands at 4 k-points): 33 s on 4 vCPUs (AMD EPYC).", "Our DFT code, r²SCAN DFPT Γ-point phonons, permittivity and Born charges with their ground state (24 atoms, 30 k-points, further k-points of its own for the field's response): 2.3 min on 16 vCPUs (AMD EPYC).", "pydefect, finite-size charge corrections, 26 runs: 2 to 4 s each on 4 vCPUs, summing to 66 s.", "Its runs, timed or not, include those on the perfect crystal, and any on an element, but not those behind its hull of competing phases."]}}